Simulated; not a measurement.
{"formula": "NaEuP4O12", "space_group": "P2_1/c", "property": "Mössbauer parameters", "of": {"nucleus": "151Eu"}, "method": {"name": "r²SCAN", "program": "dft", "known_error": "In our tests its isomer shifts missed 26 measured ones by 1.3 mm/s on average, of a range of 14."}, "notes": ["The parameters are for atoms at rest. Velocities are for the γ ray of 21.54 keV. The coupling is eQVzz, for the ground level's tabulated quadrupole moment Q of +903 mb (Stone, IAEA, INDC(NDS)-0833, 2021).", "The isomer shift is against EuF₃, from the density at the nucleus by a straight line that is fitted to the measured shifts of 26 sites. It spreads the shifts of Eu(II) about half as widely again as they are measured. For Eu(III) it has held only in oxides and a fluoride. Beside Cl and Br, r²SCAN left that ion partly divalent, and its shift 4 mm/s too low. We haven't compared this nucleus's calculated couplings with measured ones.", "Spin–orbit coupling is left out, which can move the gradients at and beside Eu. In our tests it moved some heavy elements' by next to nothing, and Bi's in Bi₂Se₃ by over half.", "The gradients are those of the magnetic state, whose order, uneven filling of the orbitals or slight distortion can give a site a gradient or an asymmetry that the structure's symmetry forbids.", "The line was fitted to shifts from −13.6 to +0.8 mm/s, so one outside that range may be further off.", "The remaining notes are on the crystal's structure and ground state.", "r²SCAN puts Eu's filled 4f levels too high, which narrows the gap of a compound of divalent Eu or closes it, and its volume can be 5% too small. It also binds trivalent Eu too weakly, by about 0.6 eV for each Eu atom beyond its usual error, in our test against measurement.", "Beside the open 4f shell of trivalent Ce, Eu or Yb, the gap in r²SCAN usually opens at the 4f levels, and was 4 to 8 times too narrow in our tests on five oxides.", "r²SCAN can choose the wrong magnetic order, or give one to a crystal that really has none."], "caution": "The crystal's structure or ground state is in some doubt; see the notes after the results.", "structure": {"cell": {"a": 7.198, "b": 13.083, "c": 12.135, "beta": 125.73}, "sites": [["Na", "4e", 0.0628, 0.2216, 0.0633], ["Eu", "4e", 0.463, 0.2185, 0.9767], ["P", "4e", 0.0077, 0.6016, 0.2569], ["P", "4e", 0.1129, 0.6148, 0.7365], ["P", "4e", 0.3447, 0.6285, 0.1962], ["P", "4e", 0.4312, 0.09, 0.6993], ["O", "4e", 0.0728, 0.5131, 0.7907], ["O", "4e", 0.0974, 0.6258, 0.167], ["O", "4e", 0.095, 0.1468, 0.8976], ["O", "4e", 0.1928, 0.6082, 0.4056], ["O", "4e", 0.2002, 0.1659, 0.2946], ["O", "4e", 0.2152, 0.6893, 0.85], ["O", "4e", 0.2962, 0.5801, 0.7095], ["O", "4e", 0.3271, 0.7118, 0.1066], ["O", "4e", 0.3455, 0.162, 0.5837], ["O", "4e", 0.3521, 0.5221, 0.134], ["O", "4e", 0.3633, 0.1094, 0.7922], ["O", "4e", 0.4732, 0.1323, 0.1553]], "relaxed_in": "r²SCAN", "starting_structure": "a calculated one from the Materials Project"}, "values": {"sites": {"Eu": {"isomer_shift_mm_per_s": 1.3, "quadrupole_coupling_mm_per_s": null}}}, "ground_state": {"method": "r²SCAN", "program": "dft", "energy_above_hull_meV_per_atom": 0, "magnetic_order": "ferromagnetic", "kind_of_order_is_decided_in_this_method": false}, "notes_on_the_results": {"notes": ["At Eu the calculation gives a quadrupole coupling eQVzz of +13.59 mm/s, from Vzz = +10.8 at 74° to its shortest bond (to O) and η = 0.49, with Vzz in 10²¹ V/m².", "No quadrupole coupling is given as a value, since the f shell isn't half full, and this calculation can't be relied on for which of its orbitals are filled.", "No hyperfine field is given, since in our tests at Eu and Gd its contact part was 3 to 8 times the whole measured field.", "The remaining notes are on the crystal's structure and ground state.", "Its Eu has a moment of about 6 μB, which marks it as trivalent, or nearly so. The real trivalent ion has no moment in its ground state, since its orbital moment, which is left out here, cancels its spin. r²SCAN also puts its one empty majority-spin 4f level at or just above the Fermi level, which closes any real gap or makes it far too narrow.", "The magnetic order is undecided, since the lowest states are too close to rank with confidence."]}, "run_times": {"this_property": ["r²SCAN single point with electric field gradients (72 atoms, 54 k-points, spin-polarised): 3.6 min on 16 vCPUs (AMD EPYC)."]}}